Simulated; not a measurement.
{"formula": "Zr3TeBr7", "space_group": "P3m1", "property": "orbital make-up of the electronic states", "method": {"name": "r²SCAN+rVV10, with Löwdin's projections of the states", "program": "our DFT code", "known_error": "In our tests on 61 crystals, our DFT code and VASP agreed within 0.05 eV on a centre and 1 point on a share nine times in ten, but another choice of orbitals often changes a share by 10 to 60% of itself, and typically moves a centre by 0.1 eV, or by 0.3 for an early metal's d and 0.7 for a metal's p."}, "notes": ["Our DFT code projects the states on free atoms' orbitals, made orthogonal by Löwdin's method, and our own script averages over energy, so counts and shares are approximate.", "A shell's centre is the mean energy of the middle 80% of its filled states, over all its element's atoms, and its marks are the means around their 10% and 90% points. Its count includes its share of the bonds, so a formally empty shell has one too.", "Energies are from the valence-band top, and states are counted down to −17 eV. A shell may have gaps between its marks, so its centre is a mean and needn't be a level. Weight in a distant band can pull a mark far out, and the centre too.", "The shares of the highest filled and the lowest empty state are means over any states that are degenerate with them. Those within 0.3 eV can differ, since a flatter band nearby can outweigh that state.", "The rest of the states lies in shells that aren't named, such as most elements' outer s, or in no orbital, as between the atoms. Most metals' empty p shells aren't projected on, so their neighbours' counts and shares take in part of that weight.", "These states are calculated without spin–orbit coupling, which would split Br 4p and Te 5p.", "The remaining notes are on the crystal's structure and ground state.", "Without a U, the gap in r²SCAN+rVV10 of a compound with moments on an open d shell can be several times too narrow.", "r²SCAN+rVV10 can choose the wrong magnetic order, or give one to a crystal that really has none."], "caution": "The crystal's structure or ground state is in some doubt; see the notes after the results.", "values": {"filled_shells": {"Zr 4d": {"electrons_per_atom": 2.8, "centre_eV": null, "lower_mark_eV": null, "upper_mark_eV": -0.1}, "Te 5s": {"electrons_per_atom": 1.8, "centre_eV": -10.93, "lower_mark_eV": -11.0, "upper_mark_eV": -8.0}, "Te 5p": {"electrons_per_atom": 4.3, "centre_eV": -2.34, "lower_mark_eV": -4.4, "upper_mark_eV": -1.4}, "Br 4p": {"electrons_per_atom": 5.3, "centre_eV": -3.99, "lower_mark_eV": -5.2, "upper_mark_eV": -2.6}}, "shares_within_0.3_eV_of_the_valence_band_top_percent": {"Zr 4d": 83, "Br 4p": 9, "Te 5p": 5, "the rest": 3}, "shares_within_0.3_eV_of_the_conduction_band_bottom_percent": {"Zr 4d": 81, "Br 4p": 8, "Te 5p": 7, "the rest": 4}, "shares_of_the_highest_filled_state_percent": {"Zr 4d": 82, "Br 4p": 11, "Te 5p": 4, "the rest": 3}, "shares_of_the_lowest_empty_state_percent": {"Zr 4d": 81, "Br 4p": 9, "Te 5p": 5, "the rest": 4}}, "structure": {"cell": {"a": 7.579, "c": 6.681}, "sites": [["Zr", "3d", 0.1488, 0.8512, 0], ["Te", "1a", 0, 0, 0.304], ["Br", "1b", "1/3", "2/3", 0.7669], ["Br", "3d", 0.4987, 0.5013, 0.2181], ["Br", "3d", 0.8313, 0.1687, 0.7501]], "relaxed_in": "r²SCAN+rVV10", "starting_structure": "a calculated one from the Alexandria database"}, "ground_state": {"method": "r²SCAN+rVV10", "program": "our DFT code", "energy_above_hull_meV_per_atom": 3, "magnetic_order": "antiferromagnetic", "kind_of_order_is_decided_in_this_method": false}, "notes_on_the_results": {"notes": ["Part of Zr 4d lies far down, among the s bands, which pull its lower mark down to −8.7 eV, and can pull its centre too, which comes out at −3.00 eV, so neither is given as a value.", "The remaining notes are on the crystal's structure and ground state.", "The magnetic order is undecided, since the lowest states are too close to rank with confidence.", "The gap depends on the order: in r²SCAN+rVV10 and on the same k-points, another state, with a net moment of 3.0 μB per formula unit, has a gap that is 0.06 eV narrower.", "In its magnetic order, a distortion shifts atoms by up to 0.01 Å, which is averaged out in the structure that is given."]}, "run_times": {"this_property": ["Our DFT code, r²SCAN+rVV10 single point with density of states (22 atoms, 60 k-points, 360-point k-mesh for the density of states, spin-polarised): 4.8 min on 16 vCPUs (Intel Xeon)."]}}